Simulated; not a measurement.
{"series": "Loss of X from PtX2 as a radical, in the gas", "what_changes": "the ligand X", "about": "These values are gathered from the members' own records, and the series may have further members that aren't given here. A pair of members is compared in the methods that have both. The methods disagree on it if two put it in opposite orders, each by more than any stated margin, and it's otherwise too close to tell if one is within that margin. Signs are counted likewise. A percentage is null where the mean size is within the margin. Agreement between methods doesn't show that they're right.", "quantities": [{"quantity": "the reaction's enthalpy at 298 K, in kJ/mol", "methods_and_checks": ["Single points, in Gaussian bases, on PBE0-D3(BJ) structures, with shared vibrational and spin–orbit terms. CCSD(T) is in a triple-zeta basis, with MP2's correction to quadruple zeta. A member may never have been made. The check that follows covers only the members that are marked as within it. On 30 measured transition metals' bond enthalpies (nearly all to F, Cl or methyl, and none of them to Zr or Hf), ωB97M-V is off by a mean of 18 kJ/mol (4.8%), and passes the marks that were set beforehand."], "members": [{"member": "PtCp2 (X = Cp)", "ωB97M-V": 336.5, "PBE0-D3(BJ)": 325.2, "r²SCAN-D4": 312.2, "ωB97M(2)": 369.4, "CCSD(T)": 342.0}, {"member": "Pt(MeCp)2 (X = MeCp, methylcyclopentadienyl)", "ωB97M-V": 328.6, "PBE0-D3(BJ)": 317.0, "r²SCAN-D4": 303.4, "ωB97M(2)": 363.1, "CCSD(T)": 337.1}, {"member": "Pt(EtCp)2 (X = EtCp, ethylcyclopentadienyl)", "ωB97M-V": 333.7, "PBE0-D3(BJ)": 321.5, "r²SCAN-D4": 308.0, "ωB97M(2)": 368.4, "CCSD(T)": 342.1}, {"member": "Pt(iPrCp)2 (X = iPrCp, isopropylcyclopentadienyl)", "ωB97M-V": 343.1, "PBE0-D3(BJ)": 327.4, "r²SCAN-D4": 312.4, "ωB97M(2)": 377.7, "CCSD(T)": 350.4}, {"member": "Pt(C5Me5)2 (X = C5Me5, pentamethylcyclopentadienyl)", "note": "The reaction energy by ωB97M(2) lies 36 kJ/mol outside the range of ωB97M-V, PBE0-D3(BJ) and r²SCAN-D4. Either side may be wrong, as where one determinant describes a species badly.", "ωB97M-V": 341.1, "PBE0-D3(BJ)": 323.0, "r²SCAN-D4": 303.7, "ωB97M(2)": 377.6}, {"member": "Pt(allyl)2 (X = allyl, allyl)", "note": "The DFT code warned of allyl in CCSD(T) (reference not lowest), so that method's value is less sure.", "ωB97M-V": 396.4, "PBE0-D3(BJ)": 389.1, "r²SCAN-D4": 373.4, "ωB97M(2)": 420.8, "CCSD(T)": 397.1}, {"member": "PtF2 (X = F)", "note": "PtF2 has a degenerate ground state, whose spin–orbit lowering (about 9 kJ/mol to first order) is treated only roughly, and may be missed in part or wholly. Every method shares that error. Its own record has more doubts.", "ωB97M-V": 413.6, "PBE0-D3(BJ)": 428.2, "r²SCAN-D4": 481.7, "ωB97M(2)": 423.5, "CCSD(T)": 432.8}, {"member": "PtCl2 (X = Cl)", "note": "PtCl2 has a degenerate ground state, whose spin–orbit lowering (about 8 kJ/mol to first order) is treated only roughly, and may be missed in part or wholly. Every method shares that error. PtCl has a degenerate ground state, whose spin–orbit lowering (about 22 kJ/mol to first order) is treated only roughly, and may be missed in part or wholly. Every method shares that error. The DFT code warned of PtCl2 in CCSD(T) (reference not lowest), so that method's value is less sure. The DFT code warned of PtCl in CCSD(T) (reference not lowest), so that method's value is less sure. Its own record has more doubts.", "ωB97M-V": 326.3, "PBE0-D3(BJ)": 350.8, "r²SCAN-D4": 380.1, "ωB97M(2)": 338.7, "CCSD(T)": 331.6}, {"member": "PtBr2 (X = Br)", "note": "PtBr2 has a degenerate ground state, whose spin–orbit lowering (about 11 kJ/mol to first order) is treated only roughly, and may be missed in part or wholly. Every method shares that error. PtBr has a degenerate ground state, whose spin–orbit lowering (about 24 kJ/mol to first order) is treated only roughly, and may be missed in part or wholly. Every method shares that error. The DFT code warned of PtBr2 in CCSD(T) (reference not lowest), so that method's value is less sure. The DFT code warned of PtBr in CCSD(T) (reference not lowest), so that method's value is less sure. Its own record has more doubts.", "ωB97M-V": 264.6, "PBE0-D3(BJ)": 298.8, "r²SCAN-D4": 328.6, "ωB97M(2)": 289.4, "CCSD(T)": 283.3}, {"member": "PtI2 (X = I)", "note": "PtI2 has a degenerate ground state, whose spin–orbit lowering (about 18 kJ/mol to first order) is treated only roughly, and may be missed in part or wholly. Every method shares that error. PtI has a degenerate ground state, whose spin–orbit lowering (about 27 kJ/mol to first order) is treated only roughly, and may be missed in part or wholly. Every method shares that error. CCSD(T) is unsure for PtI2, whose T1 diagnostic is 0.041. The DFT code warned of PtI2 in CCSD(T) (reference not lowest), so that method's value is less sure. The DFT code warned of PtI in CCSD(T) (reference not lowest), so that method's value is less sure. Its own record has more doubts.", "ωB97M-V": 206.2, "PBE0-D3(BJ)": 245.4, "r²SCAN-D4": 271.3, "ωB97M(2)": 237.0, "CCSD(T)": 230.7}, {"member": "Pt(OAc)2 (X = OAc, acetato)", "note": "The DFT code warned of OAc in CCSD(T) (other roots, reference not lowest), so that method's value is less sure.", "ωB97M-V": 457.2, "PBE0-D3(BJ)": 448.4, "r²SCAN-D4": 452.3, "ωB97M(2)": 478.1, "CCSD(T)": 474.4}, {"member": "Pt(acac)2 (X = acac, acetylacetonato)", "ωB97M-V": 451.5, "PBE0-D3(BJ)": 459.7, "r²SCAN-D4": 476.9, "ωB97M(2)": 480.3, "CCSD(T)": 469.5}, {"member": "Pt(tfac)2 (X = tfac, trifluoroacetylacetonato)", "ωB97M-V": 454.9, "PBE0-D3(BJ)": 464.9, "r²SCAN-D4": 483.9, "ωB97M(2)": 485.0, "CCSD(T)": 474.9}, {"member": "Pt(hfac)2 (X = hfac, hexafluoroacetylacetonato)", "ωB97M-V": 460.6, "PBE0-D3(BJ)": 473.7, "r²SCAN-D4": 493.8, "ωB97M(2)": 491.7}, {"member": "Pt(thd)2 (X = thd, 2,2,6,6-tetramethyl-3,5-heptanedionato)", "ωB97M-V": 470.2, "PBE0-D3(BJ)": 477.2, "r²SCAN-D4": 491.1, "ωB97M(2)": 500.3}, {"member": "Pt(acnac)2 (X = acnac, 4-methylamino-3-penten-2-onato)", "ωB97M-V": 465.7, "PBE0-D3(BJ)": 465.0, "r²SCAN-D4": 466.6, "ωB97M(2)": 496.8, "CCSD(T)": 485.8}, {"member": "Pt(nacnac)2 (X = nacnac, N,N'-dimethyl-2,4-pentanediiminato)", "ωB97M-V": 404.8, "PBE0-D3(BJ)": 400.5, "r²SCAN-D4": 401.2, "ωB97M(2)": 437.8}, {"member": "Pt(Me-amd)2 (X = Me-amd, N,N'-dimethylacetamidinato)", "note": "The DFT code warned of Me-amd in CCSD(T) (reference not lowest), so that method's value is less sure.", "ωB97M-V": 448.3, "PBE0-D3(BJ)": 454.0, "r²SCAN-D4": 444.5, "ωB97M(2)": 480.0, "CCSD(T)": 470.0}, {"member": "Pt(iPr-fmd)2 (X = iPr-fmd, N,N'-diisopropylformamidinato)", "ωB97M-V": 442.1, "PBE0-D3(BJ)": 443.9, "r²SCAN-D4": 435.7, "ωB97M(2)": 472.0}, {"member": "Pt(iPr-amd)2 (X = iPr-amd, N,N'-diisopropylacetamidinato)", "ωB97M-V": 439.8, "PBE0-D3(BJ)": 441.3, "r²SCAN-D4": 428.7, "ωB97M(2)": 467.7}, {"member": "Pt(guan)2 (X = guan, N,N'-diisopropyl-2-dimethylamidoguanidinato)", "ωB97M-V": 455.9, "PBE0-D3(BJ)": 451.0, "r²SCAN-D4": 439.0, "ωB97M(2)": 481.9}, {"member": "Pt(triaz)2 (X = triaz, 1,3-diisopropyltriazenido)", "ωB97M-V": 441.8, "PBE0-D3(BJ)": 434.1, "r²SCAN-D4": 420.1, "ωB97M(2)": 468.5}, {"member": "Pt(dmae)2 (X = dmae, 2-dimethylaminoethoxo)", "note": "ωB97M-V's reaction energy is 35 kJ/mol below CCSD(T)'s 567 (both electronic), so the main value is unsure. Its own record has more doubts.", "ωB97M-V": 512.7, "PBE0-D3(BJ)": 490.5, "r²SCAN-D4": 484.9, "ωB97M(2)": 548.5, "CCSD(T)": 548.1}, {"member": "Pt(dmap)2 (X = dmap, 1-dimethylamino-2-propoxo)", "note": "ωB97M-V's reaction energy is 35 kJ/mol below CCSD(T)'s 570 (both electronic), so the main value is unsure. Its own record has more doubts.", "ωB97M-V": 516.4, "PBE0-D3(BJ)": 494.3, "r²SCAN-D4": 487.6, "ωB97M(2)": 552.0, "CCSD(T)": 551.7}, {"member": "Pt(dmamp)2 (X = dmamp, 1-dimethylamino-2-methyl-2-propoxo)", "note": "The reaction energy by ωB97M(2) lies 36 kJ/mol outside the range of ωB97M-V, PBE0-D3(BJ) and r²SCAN-D4. Either side may be wrong, as where one determinant describes a species badly.", "ωB97M-V": 520.4, "PBE0-D3(BJ)": 496.5, "r²SCAN-D4": 488.5, "ωB97M(2)": 556.1}, {"member": "Pt(mmp)2 (X = mmp, 1-methoxy-2-methyl-2-propoxo)", "ωB97M-V": 409.6, "PBE0-D3(BJ)": 390.1, "r²SCAN-D4": 388.4, "ωB97M(2)": 440.3, "CCSD(T)": 434.0}, {"member": "Pt(dmp)2 (X = dmp, 3-dimethylaminopropyl)", "ωB97M-V": 423.3, "PBE0-D3(BJ)": 407.9, "r²SCAN-D4": 396.3, "ωB97M(2)": 448.1, "CCSD(T)": 434.5}], "agreement": {"margin": 4.0, "all methods": {"on_each_member's_sign": {"agree": 27, "disagree": 0}, "on_each_pair's_order": {"agree": 286, "disagree": 37, "too_close_to_tell": 28}}, "PBE0-D3(BJ) against ωB97M-V": {"on_each_member's_sign": {"agree": 27, "disagree": 0}, "on_each_pair's_order": {"agree": 319, "disagree": 10, "too_close_to_tell": 22}, "mean_difference": -1.7, "mean_absolute_difference_as_percent_of_the_mean_size": 3.3, "mean_absolute_difference_in_changes_between_members_as_percent_of_their_mean_size": 22.2}, "r²SCAN-D4 against ωB97M-V": {"on_each_member's_sign": {"agree": 27, "disagree": 0}, "on_each_pair's_order": {"agree": 292, "disagree": 33, "too_close_to_tell": 26}, "mean_difference": -0.407, "mean_absolute_difference_as_percent_of_the_mean_size": 6.6, "mean_absolute_difference_in_changes_between_members_as_percent_of_their_mean_size": 42.5}, "ωB97M(2) against ωB97M-V": {"on_each_member's_sign": {"agree": 27, "disagree": 0}, "on_each_pair's_order": {"agree": 328, "disagree": 1, "too_close_to_tell": 22}, "mean_difference": 29.1, "mean_absolute_difference_as_percent_of_the_mean_size": 7.1, "mean_absolute_difference_in_changes_between_members_as_percent_of_their_mean_size": 8.1}, "CCSD(T) against ωB97M-V": {"on_each_member's_sign": {"agree": 18, "disagree": 0}, "on_each_pair's_order": {"agree": 144, "disagree": 0, "too_close_to_tell": 9}, "mean_difference": 16.7, "mean_absolute_difference_as_percent_of_the_mean_size": 4.3, "mean_absolute_difference_in_changes_between_members_as_percent_of_their_mean_size": 11.7}}}, {"quantity": "the length of the bond that breaks, in Å", "methods_and_checks": ["Relaxed in PBE0-D3(BJ), in the DFT code. On 33 measured gas-phase bond lengths, PBE0-D3(BJ) is off by a mean of 0.009 Å (0.5%), and passes the marks that were set beforehand."], "members": [{"member": "PtF2 (X = F)", "PBE0-D3(BJ)": 1.821}, {"member": "PtCl2 (X = Cl)", "PBE0-D3(BJ)": 2.145}, {"member": "PtBr2 (X = Br)", "PBE0-D3(BJ)": 2.276}, {"member": "PtI2 (X = I)", "PBE0-D3(BJ)": 2.443}]}]}